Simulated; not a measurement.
{"formula": "C5H12CdCl3N", "space_group": "Cc", "property": "large polarons", "method": {"name": "r²SCAN+rVV10, by Fröhlich's model and Feynman's solution of it, from the band masses, the Born charges and the vibrations at Γ, with the response to a field in r²SCAN", "program": "dft", "known_error": "In our tests on six simple semiconductors and halides, the electrons' coupling lay within 20% of the value that follows from measurements in five (listed by Devreese, arXiv:cond-mat/0004497) and was half of it in CuCl (whose measured phonon we took from memory), and holes, edges of d or f bands and compounds of Pb, Bi or Po weren't tested."}, "notes": ["Masses are in electron masses, at the polar phonons' energy from each band edge, and α is the Fröhlich coupling. The model leaves out short-range forces, which can trap a carrier whatever its α.", "Here k is in the reciprocal vectors of the cell that is given.", "The remaining notes are on the crystal's structure and ground state.", "The gap in r²SCAN+rVV10 is typically 20 to 30% too narrow, by our tests."], "caution": "Some of these results are doubtful; see the notes after them.", "values": {"electron_frohlich_coupling": 2.99, "electron_polaron_binding_meV": 86, "electron_polaron_mass_m_e": 1.7, "hole_frohlich_coupling": 5.08, "hole_polaron_binding_meV": 149, "hole_polaron_mass_m_e": null, "mean_longitudinal_polar_phonon_meV": 28}, "structure": {"cell": {"a": 7.342, "b": 18.933, "c": 6.63, "beta": 94.51}, "sites": [["N", "4a", 0, 0.0873, 0.0084], ["H", "4a", 0.0281, 0.2566, 0.4326], ["H", "4a", 0.0224, 0.0749, 0.8616], ["H", "4a", 0.1267, 0.0885, 0.0869], ["H", "4a", 0.1496, 0.1931, 0.8883], ["H", "4a", 0.172, 0.1933, 0.3306], ["H", "4a", 0.1912, 0.2957, 0.0993], ["H", "4a", 0.2576, 0.2939, 0.746], ["H", "4a", 0.273, 0.3501, 0.4343], ["H", "4a", 0.3742, 0.3696, 0.8378], ["H", "4a", 0.4239, 0.453, 0.5634], ["H", "4a", 0.4531, 0.2599, 0.2988], ["H", "4a", 0.4552, 0.1899, 0.5999], ["Cd", "4a", 0.4639, -0.0003, 0.3587], ["C", "4a", 0.0218, 0.2159, 0.9333], ["C", "4a", 0.0478, 0.2248, 0.2987], ["C", "4a", 0.0603, 0.269, 0.1072], ["C", "4a", 0.3848, 0.3234, 0.7407], ["C", "4a", 0.4045, 0.3428, 0.5196], ["Cl", "4a", 0.2197, 0.4564, 0.1298], ["Cl", "4a", 0.2238, 0.0587, 0.5888], ["Cl", "4a", 0.4414, 0.1079, 0.1099]], "relaxed_in": "r²SCAN+rVV10", "starting_structure": "a measured one from the Crystallography Open Database"}, "ground_state": {"method": "r²SCAN+rVV10", "program": "dft", "energy_above_hull_meV_per_atom": 54, "magnetic_order": "none"}, "notes_on_the_results": {"notes": ["ε∞ is 2.79 and ε₀ is 4.67, and 1/ε∞ − 1/ε₀, as a mean over directions, is 0.142. The longitudinal polar modes that screen most lie between 20 and 31 meV.", "Electrons, at Γ: the conductivity mass is 0.84, and α uses ⟨√m⟩² = 0.87. Summed over the polar modes, α is 2.99, and with a mean phonon of 28 meV the length √(ħ/2mω) is 12.6 Å. The polaron is bound by 86.1 meV, and its mass is 1.7. With the band's anisotropy, the coupling adds to the polaron's mass, to first order, as α = 3.30 would in a round band. By direction and band, the masses run from about 0.57 to 1.8 or more, so one mass stands for them only roughly.", "Holes, at Γ: the conductivity mass is 1.8, and α uses ⟨√m⟩² = 2.6. Summed over the polar modes, α is 5.08, and with a mean phonon of 27 meV the length √(ħ/2mω) is 7.3 Å. The polaron is bound by 149 meV, and its mass is 17. With the band's anisotropy, the coupling adds to the polaron's mass, to first order, as α = 7.71 would in a round band. By direction and band, the masses run from about 0.69 to 20 or more, so one mass stands for them only roughly. The polaron's mass counts as no value, since at so strong a coupling it rises steeply with any error in α, and the carrier may trap itself. The conductivity mass and the polaron's mass are unsure, since they depend on how the band is interpolated and averaged between the calculated directions. Another valley at a point near k = (0.34, 1, 0.04), 0.05 eV further from the gap, is left out.", "Each band within 0.12 eV of an edge is calculated out to 0.4 Å⁻¹ from it, and interpolated smoothly between the calculated directions. The conductivity mass is from the carriers' mean squared speed in those bands, by Boltzmann's weights. Their kT is set to two fifths of the phonons' energy, so that a parabolic band's current would be carried at that energy.", "For the coupling and the range of masses, a band is taken as a parabola in each direction, which understates α and the polaron's mass where it flattens further out. Where it doesn't reach the phonons' energy, the parabola is fitted where it comes nearest to that, and is rough. In the coupling, a split-off band counts by its Boltzmann factor at 300 K, or is left out if it's over 0.04 eV away and flat in some direction. A polaron's mass is the conductivity mass times the factor that Feynman's whole solution gives for the ellipsoid that best fits its band.", "The lowest vibration at Γ, at 46 cm⁻¹, is too near zero to tell whether the crystal would distort.", "The remaining notes are on the crystal's structure and ground state.", "Its volume ends 7% smaller than in the measured structure from which it began. The calculation leaves out thermal and zero-point expansion.", "Learned potentials relaxed some other structures of this formula and put them higher, and DFT didn't calculate them, so one may still be lower."]}, "run_times": {"this_property": ["r²SCAN+rVV10 finite-difference Γ-point phonons with their ground state (44 atoms, 24 k-points): 17 min on 16 vCPUs (Intel Xeon).", "r²SCAN DFPT permittivity and Born charges with their ground state (44 atoms, 24 k-points, further k-points of its own for the field's response): 55 s on 16 vCPUs (Intel Xeon).", "r²SCAN+rVV10 single point with band energies, 4 runs (44 atoms, 24 k-points): from 13 s (bands at 10 k-points) to 63 s (bands at 105 k-points) on 16 vCPUs (Intel Xeon), summing to 1.8 min.", "Together these used 5.3 vCPU-hours."]}}